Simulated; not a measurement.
{"material": "amorphous Si₀.₉Hf₀.₁O₂ on InGaP₂", "family": "amorphous insulators on silicon, germanium and other cubic channels", "design": {"channel": "InGaP2", "host": "Si", "guest": "Hf", "share": 0.1, "nitrogen": 0}, "what": "one cell of amorphous Si₀.₉Hf₀.₁O₂", "formula": "Hf4O76Si34", "method": "Quenched from the melt with the learned potential PET-MAD, which also gave the vibrations, and relaxed with its cell in r²SCAN (our DFT code). The gap with vibrations is from one snapshot, so its difference from the gap at rest is noisy. A gap is at Γ. It passes over one filled level for every 20 anions, and up to as many empty ones that are spread over fewer than ten atoms. The optical permittivity is from r²SCAN in VASP.", "check_against_measurements": {"summary": "This method failed its check, against internal photoemission from one group on 12 channels and photoemission from seven groups on silicon. Between channels, a change in the insulator's conduction edge over the channel's valence edge was 0.68 eV off (root mean square), where 0.5 was allowed and predicting no change gives 0.70. A change of insulator was 0.69 eV off for electrons, against 0.64, and 0.87 for holes, against 0.92. Without silica, both were about twice as far off as predicting no change. Against internal photoemission, the conduction edges of insulators other than silica lay 0.5 eV too low on silicon, on average, and 0.5 eV too high on germanium. Barriers for holes were 0.7 eV too high on average, and Al₂O₃'s and HfO₂'s on silicon 0.9 to 2.3 eV too high. Nine of the alloy channels weren't compared, SiGe among them. The channel's gap, which the barrier for electrons subtracts, is unchecked, as are the density, the permittivity and the bonds.", "properties": {}}, "caveats": ["By our own rule, a cell is partly crystallised if its cations' strongest Bragg peak is over half a perfect crystal's. Glassy ones have 0.15 to 0.4 of it, and some lie between.", "The hybrid's gaps of these glasses can miss those of real films by about 2 eV either way. Silica's is 9.9 eV against a measured 8.9 (Afanas'ev and Stesmans, 2000)."], "quench_ps": 13.8, "partly_crystallised": false, "density_g_cm3": 2.445, "optical_permittivity_zz": 2.069, "gap_ev": {"r2scan": 6.332, "hse06": 7.412, "dielectric_dependent_pbe0": 10.627, "dielectric_dependent_pbe0_with_vibrations": 9.43}, "cations": {"Hf": {"anions_around": 4.75, "median_bond_angstrom": 1.968}, "Si": {"anions_around": 3.971, "median_bond_angstrom": 1.621}}, "largest_force_left_ev_angstrom": 0.038, "structure_from_learned_potential": {"lattice_angstrom": [[12.488, 0.0, 0.0], [0.0, 12.488, 0.0], [0.0, 0.0, 12.488]], "sites_fractional": [["O", 0.7839, 0.8969, 0.6844], ["O", 0.2544, 0.1163, 0.6999], ["O", 0.8952, 0.439, 0.5029], ["O", 0.2878, 0.9523, 0.2953], ["Si", 0.3555, 0.5678, 0.8049], ["Si", 0.0338, 0.946, 0.5677], ["Si", 0.8234, 0.2178, 0.7516], ["Si", 0.1227, 0.5076, 0.2706], ["O", 0.9643, 0.3306, 0.0578], ["O", 0.0146, 0.4062, 0.6691], ["O", 0.1998, 0.9986, 0.8604], ["Si", 0.8219, 0.0117, 0.4452], ["O", 0.9332, 0.9608, 0.4879], ["O", 0.1342, 0.2448, 0.5896], ["O", 0.5289, 0.2474, 0.9435], ["Si", 0.8953, 0.8916, 0.7516], ["Si", 0.5758, 0.5776, 0.8707], ["O", 0.0011, 0.6281, 0.5001], ["O", 0.8835, 0.1402, 0.1483], ["Si", 0.4822, 0.9603, 0.6825], ["O", 0.0461, 0.0616, 0.2656], ["Si", 0.918, 0.0685, 0.2466], ["O", 0.1929, 0.0057, 0.0666], ["Si", 0.4296, 0.1088, 0.5028], ["O", 0.3595, 0.5575, 0.4932], ["O", 0.4013, 0.9903, 0.7784], ["Si", 0.2908, 0.6014, 0.3924], ["O", 0.6082, 0.6438, 0.9787], ["O", 0.3406, 0.3519, 0.9158], ["O", 0.6724, 0.9827, 0.1931], ["O", 0.3463, 0.1497, 0.8901], ["O", 0.9528, 0.7774, 0.7861], ["O", 0.8742, 0.9215, 0.8795], ["Si", 0.0516, 0.423, 0.0604], ["O", 0.6492, 0.4783, 0.835], ["O", 0.939, 0.6869, 0.1875], ["O", 0.4521, 0.2721, 0.7509], ["O", 0.5953, 0.3816, 0.6453], ["O", 0.8554, 0.1023, 0.358], ["Si", 0.0812, 0.726, 0.4665], ["Si", 0.7599, 0.9061, 0.2545], ["Si", 0.4921, 0.3028, 0.6307], ["O", 0.9077, 0.7244, 0.9866], ["O", 0.4664, 0.7184, 0.1205], ["O", 0.9958, 0.5393, 0.0394], ["O", 0.4012, 0.36, 0.5587], ["O", 0.452, 0.5403, 0.8885], ["O", 0.7453, 0.2236, 0.9951], ["Si", 0.9085, 0.6283, 0.0736], ["O", 0.4991, 0.816, 0.306], ["Si", 0.4158, 0.2564, 0.8735], ["Si", 0.2254, 0.4017, 0.879], ["O", 0.2296, 0.4967, 0.3428], ["O", 0.5698, 0.6644, 0.7736], ["O", 0.0297, 0.088, 0.9687], ["O", 0.1179, 0.4252, 0.1724], ["O", 0.8279, 0.5874, 0.3722], ["Si", 0.5924, 0.9686, 0.0915], ["Hf", 0.9151, 0.1949, 0.0016], ["O", 0.7939, 0.5788, 0.1073], ["Si", 0.4723, 0.7509, 0.7863], ["Si", 0.0521, 0.7307, 0.2333], ["O", 0.4921, 0.8326, 0.6902], ["Si", 0.1337, 0.3577, 0.6546], ["O", 0.8789, 0.9444, 0.2207], ["O", 0.126, 0.0355, 0.5488], ["O", 0.434, 0.9955, 0.5686], ["Si", 0.1174, 0.9943, 0.9614], ["O", 0.472, 0.0817, 0.3848], ["O", 0.1873, 0.3399, 0.7717], ["O", 0.5845, 0.6213, 0.2671], ["Si", 0.2975, 0.0619, 0.8079], ["Si", 0.7254, 0.0123, 0.6639], ["O", 0.9863, 0.96, 0.6881], ["O", 0.8638, 0.2647, 0.6355], ["Hf", 0.7418, 0.6321, 0.2479], ["O", 0.6118, 0.0573, 0.996], ["O", 0.7394, 0.7837, 0.2274], ["O", 0.2066, 0.4436, 0.5888], ["O", 0.6133, 0.8508, 0.0438], ["Si", 0.334, 0.4679, 0.5817], ["Si", 0.6324, 0.1803, 0.9731], ["Si", 0.2029, 0.1344, 0.5832], ["Hf", 0.4406, 0.9603, 0.2887], ["Si", 0.6873, 0.4023, 0.7365], ["Si", 0.4813, 0.699, 0.2512], ["O", 0.4723, 0.7909, 0.9109], ["O", 0.4743, 0.99, 0.1379], ["O", 0.38, 0.5032, 0.6967], ["O", 0.7486, 0.9235, 0.3829], ["Si", 0.9332, 0.5393, 0.4301], ["O", 0.7975, 0.4522, 0.6877], ["O", 0.1022, 0.828, 0.1695], ["Si", 0.9535, 0.8191, 0.913], ["O", 0.2439, 0.5285, 0.8549], ["O", 0.3717, 0.6513, 0.3042], ["O", 0.7848, 0.0948, 0.7431], ["O", 0.5093, 0.1921, 0.5649], ["O", 0.7127, 0.2834, 0.7832], ["Hf", 0.1574, 0.9664, 0.2108], ["O", 0.0812, 0.8255, 0.5496], ["O", 0.1381, 0.3935, 0.9699], ["O", 0.356, 0.6934, 0.774], ["O", 0.7463, 0.052, 0.5425], ["Si", 0.5379, 0.7488, 0.016], ["O", 0.3038, 0.1453, 0.5009], ["O", 0.0145, 0.4929, 0.3398], ["Si", 0.8941, 0.3915, 0.6223], ["O", 0.1322, 0.6295, 0.2256], ["O", 0.9091, 0.2308, 0.8433], ["O", 0.2029, 0.6851, 0.4423], ["O", 0.0627, 0.8743, 0.9551], ["O", 0.6008, 0.0105, 0.697], ["O", 0.0335, 0.7721, 0.3546]]}, "structure_after_r2scan": {"lattice_angstrom": [[12.198, 0.127, 0.244], [0.127, 12.674, -0.129], [0.244, -0.129, 12.681]], "sites_fractional": [["O", 0.7869, 0.9007, 0.6882], ["O", 0.2442, 0.1093, 0.7005], ["O", 0.901, 0.4351, 0.5029], ["O", 0.2861, 0.9634, 0.298], ["Si", 0.3513, 0.576, 0.797], ["Si", 0.0354, 0.9451, 0.5631], ["Si", 0.8334, 0.2197, 0.7554], ["Si", 0.1254, 0.5068, 0.2628], ["O", 0.9589, 0.337, 0.0562], ["O", 0.0184, 0.4087, 0.6686], ["O", 0.1902, 0.9985, 0.8614], ["Si", 0.821, 0.017, 0.4481], ["O", 0.9349, 0.9646, 0.4861], ["O", 0.1377, 0.2429, 0.5893], ["O", 0.5202, 0.2293, 0.9371], ["Si", 0.8992, 0.8922, 0.7527], ["Si", 0.5729, 0.5794, 0.8673], ["O", 0.9939, 0.6263, 0.5037], ["O", 0.8755, 0.1546, 0.1556], ["Si", 0.4872, 0.9647, 0.6935], ["O", 0.0416, 0.0654, 0.2592], ["Si", 0.9105, 0.0778, 0.2461], ["O", 0.1926, 0.0007, 0.0652], ["Si", 0.442, 0.1012, 0.5077], ["O", 0.3639, 0.5451, 0.4806], ["O", 0.3993, 0.9989, 0.786], ["Si", 0.2922, 0.5911, 0.3865], ["O", 0.6064, 0.6413, 0.9747], ["O", 0.3452, 0.3595, 0.9063], ["O", 0.6538, 0.9749, 0.2032], ["O", 0.3235, 0.1604, 0.8864], ["O", 0.9597, 0.7805, 0.7862], ["O", 0.8718, 0.9223, 0.8795], ["Si", 0.0494, 0.4257, 0.055], ["O", 0.6454, 0.4771, 0.8335], ["O", 0.9411, 0.6919, 0.181], ["O", 0.4518, 0.2602, 0.7463], ["O", 0.5997, 0.3737, 0.6488], ["O", 0.8517, 0.1069, 0.363], ["Si", 0.0757, 0.7197, 0.4645], ["Si", 0.7543, 0.9109, 0.2603], ["Si", 0.4978, 0.2959, 0.6304], ["O", 0.9049, 0.7261, 0.9828], ["O", 0.4656, 0.7187, 0.1219], ["O", 0.9973, 0.5426, 0.0339], ["O", 0.4091, 0.3577, 0.5624], ["O", 0.4449, 0.5475, 0.8807], ["O", 0.7378, 0.2177, 0.9936], ["Si", 0.9088, 0.6338, 0.0692], ["O", 0.4915, 0.8138, 0.3061], ["Si", 0.4096, 0.2531, 0.8675], ["Si", 0.2268, 0.4063, 0.8701], ["O", 0.2344, 0.4908, 0.3298], ["O", 0.5724, 0.6666, 0.7746], ["O", 0.0206, 0.085, 0.9805], ["O", 0.1164, 0.4275, 0.1634], ["O", 0.8251, 0.5836, 0.3756], ["Si", 0.5873, 0.9609, 0.0941], ["Hf", 0.9098, 0.2005, 0.0065], ["O", 0.7926, 0.5868, 0.1079], ["Si", 0.4732, 0.7548, 0.7922], ["Si", 0.0543, 0.7283, 0.2331], ["O", 0.4992, 0.8391, 0.7034], ["Si", 0.1395, 0.3564, 0.6512], ["O", 0.8688, 0.9575, 0.2157], ["O", 0.1285, 0.0334, 0.5443], ["O", 0.4469, 0.9951, 0.5787], ["Si", 0.1117, 0.992, 0.9671], ["O", 0.4848, 0.0692, 0.3903], ["O", 0.1948, 0.342, 0.7644], ["O", 0.5884, 0.6248, 0.2641], ["Si", 0.2863, 0.0653, 0.8091], ["Si", 0.7309, 0.0174, 0.6711], ["O", 0.9905, 0.9573, 0.6852], ["O", 0.8752, 0.2648, 0.6397], ["Hf", 0.7482, 0.6377, 0.2523], ["O", 0.614, 0.0499, 0.0049], ["O", 0.7431, 0.788, 0.2388], ["O", 0.2109, 0.44, 0.5835], ["O", 0.6173, 0.8453, 0.0447], ["Si", 0.34, 0.4669, 0.5766], ["Si", 0.626, 0.169, 0.9737], ["Si", 0.2039, 0.13, 0.5837], ["Hf", 0.4428, 0.9592, 0.2887], ["Si", 0.6889, 0.3993, 0.7377], ["Si", 0.4805, 0.6988, 0.2491], ["O", 0.4706, 0.7912, 0.9169], ["O", 0.4627, 0.9817, 0.1351], ["O", 0.3803, 0.5172, 0.6855], ["O", 0.746, 0.9325, 0.3867], ["Si", 0.9318, 0.5369, 0.4322], ["O", 0.7983, 0.4515, 0.6863], ["O", 0.1083, 0.8282, 0.1808], ["Si", 0.952, 0.8205, 0.9123], ["O", 0.238, 0.5312, 0.8455], ["O", 0.3715, 0.6463, 0.3005], ["O", 0.7949, 0.0985, 0.7446], ["O", 0.5206, 0.1884, 0.5612], ["O", 0.7192, 0.2862, 0.7866], ["Hf", 0.1589, 0.9686, 0.2098], ["O", 0.0801, 0.8238, 0.5409], ["O", 0.1367, 0.3933, 0.9615], ["O", 0.3541, 0.7016, 0.7763], ["O", 0.7458, 0.0544, 0.5504], ["Si", 0.5379, 0.7473, 0.0167], ["O", 0.3133, 0.1389, 0.5076], ["O", 0.0175, 0.4955, 0.3386], ["Si", 0.8991, 0.3902, 0.6211], ["O", 0.1358, 0.6267, 0.2204], ["O", 0.9159, 0.2297, 0.8481], ["O", 0.1995, 0.6729, 0.4397], ["O", 0.058, 0.8738, 0.9616], ["O", 0.6043, 0.0183, 0.7128], ["O", 0.0247, 0.7588, 0.3552]]}, "run_times": ["r²SCAN and HSE06 on the channel's crystal in our DFT code (8 atoms): 85 s on 16 vCPUs (Intel Xeon).", "melt, quench and vibrations of the glass with PET-MAD, 6 runs (114 atoms): 2,569 to 2,647 s each on 4 vCPUs (AMD EPYC).", "r²SCAN relaxation of the glass in our DFT code, 6 runs (114 atoms): 123 to 323 s each on 16 vCPUs (AMD EPYC, Intel Xeon).", "levels of the glass in our DFT code, once with HSE06 and twice with dielectric-dependent PBE0, 6 runs (114 atoms): 223 to 369 s each on 16 vCPUs (AMD EPYC, Intel Xeon).", "melt and quench of the insulator on the channel with PET-MAD, 10 runs (244 atoms): 662 to 1,452 s each on 16 vCPUs (AMD EPYC, Intel Xeon).", "r²SCAN relaxation of the stack in our DFT code, 10 runs (244 atoms): 157 to 298 s each on 16 vCPUs (AMD EPYC)."]}